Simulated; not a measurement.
{"formula": "Ca5TaN4F2", "space_group": "Amm2", "property": "effective masses", "method": {"name": "r²SCAN without spin–orbit coupling or phonons, as the bare bands' conductivity masses, averaged over each edge's carriers at 300 K", "program": "The DFT code and BoltzTraP2 26.3.1", "known_error": "We have no test on magnets, whose masses depend strongly on the functional."}, "notes": ["A carrier's mass is the harmonic mean over directions.", "The distance to the next band is the least at one k-point, among the states within 0.1 eV of the edge.", "The moments are held in their order, which a real crystal may have lost at 300 K. Another order, even of nearly the same energy, can halve or double a heavy mass.", "The remaining notes are on the crystal's structure and ground state.", "r²SCAN can choose the wrong magnetic order, or give one to a crystal that really has none."], "structure": {"cell": {"a": 6.943, "b": 9.636, "c": 5.789}, "sites": [["Ca", "2a", 0, 0, 0], ["Ca", "8f", 0.2705, 0.1762, 0.4983], ["Ta", "2b", 0.5, 0, 0.0085], ["N", "4c", 0.2759, 0, 0.2105], ["N", "4e", 0.5, 0.1669, 0.8122], ["F", "4d", 0, 0.2226, 0.8186]], "relaxed_in": "r²SCAN", "starting_structure": "a calculated one from the Alexandria database"}, "values": {"electron_mass_mₑ": 1.1, "electron_masses_by_direction_mₑ": {"along c": 0.89, "along a": 1.2, "along b": 1.3}, "electron_density_of_states_mass_mₑ": 1.0, "effective_density_of_conduction_states_at_300_K_per_cm3": 2.6e+19, "distance_to_the_next_conduction_band_of_its_spin_eV": 0.48, "hole_mass_mₑ": 2.1, "hole_masses_by_direction_mₑ": {"along c": 1.1, "along b": 2.5, "along a": 6.1}, "hole_density_of_states_mass_mₑ": 2.0, "effective_density_of_valence_states_at_300_K_per_cm3": 7.1e+19, "distance_to_the_next_valence_band_of_its_spin_eV": 2.08}, "ground_state": {"method": "r²SCAN", "program": "dft", "energy_above_hull_meV_per_atom": 81, "magnetic_order": "antiferromagnetic"}, "notes_on_the_results": {"notes": ["The magnetic cell is twice as large as the crystal's primitive cell. That folds the bands, so the next band can be the same one, brought from another wavevector.", "The remaining notes are on the crystal's structure and ground state.", "Each spin is spread over several atoms or lies between them. The spin density's absolute value adds up to 0.94 μB per formula unit, and the moments within atomic spheres, without their signs, to 0.19. The state that counts as parallel spins has a net moment of 1.00 μB per formula unit."]}, "run_times": {"this_property": ["r²SCAN single point with band energies (24 atoms, 96 k-points, bands at 30 k-points, spin-polarised): 6.0 min on 4 vCPUs (Intel Xeon).", "r²SCAN single point with band energies, 4 runs (24 atoms, 96 k-points, spin-polarised): from 3.1 min (bands at 225 k-points) to 3.9 min (bands at 320 k-points) on 16 vCPUs (Intel Xeon), summing to 14 min.", "BoltzTraP2, band interpolation and Boltzmann transport (24 atoms, 6 bands, 401 irreducible k-points): 4 s on 4 vCPUs (AMD EPYC).", "Together these used 4.1 vCPU-hours."]}}